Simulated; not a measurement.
{"formula": "CdGeN2", "space_group": "Pna2_1", "property": "point defect", "of": {"defect": "C on N's site", "site": ["N", "4a", 0.1143, 0.1576, 0.4151]}, "method": {"name": "r²SCAN supercell at one k-point, searched from several starting structures in PBEsol, relaxed in VASP, given its energies by single points in our DFT code, corrected for its size, and set against HSE06's band edges", "program": "VASP 6.6.1 for the supercells' structures, with our DFT code for their energies, our DFT code for the band edges and the permittivity, and pydefect 0.10.1 for the correction", "known_error": "Twenty-four acceptors' levels were 0.26 eV from measured ones on average, and mostly too deep; formation energies were 0.5 eV off for Schottky and Frenkel pairs, nearly all in halides, and a like calculation of neutral oxygen vacancies was 0.8 eV off. All those tests but the oxygen vacancies' had VASP's energies for the supercells, and not our DFT code's. The cells weren't relaxed again in our DFT code, which would usually change the energies only slightly. A capture's relaxation and emission peak are more sensitive to that."}, "notes": ["The remaining notes are on the crystal's structure and ground state.", "The gap in r²SCAN is typically 20 to 30% too narrow, by our tests."], "caution": "Some of these results are doubtful; see the notes after them.", "values": {"host_band_gap_eV": 2.27, "stable_charges": null, "transition_levels": [{"charges": "+3/0", "above_valence_band_eV": null, "below_conduction_band_eV": null}, {"charges": "0/-1", "above_valence_band_eV": 1.47, "below_conduction_band_eV": 0.8}], "formation_energy_with_fermi_level_at_valence_band_top_eV": {"+3": null, "+2": null, "0": 2.99, "-1": 4.46}, "formation_energy_with_fermi_level_in_mid_gap_eV": 2.99, "growth_for_these_energies": {"chemical_potentials_from_elements_at_0_K_eV": {"C": 0.0, "N": -0.06}, "in_equilibrium_with": ["elemental C", "elemental Cd", "solid Ge₃N₄ from the Materials Project"]}, "unpaired_electrons": {"+3": null, "0": 1, "-1": 0}, "capture_of_a_carrier": {"charge_before": -1, "captures": "hole", "zero_phonon_line_eV": 1.47, "relaxation_energy_eV": 0.36, "mean_phonon_energy_meV": 52, "huang_rhys_factor": null, "classical_barrier_to_nonradiative_capture_eV": null, "emission_peak_if_radiative_eV": 1.11, "emission_width_at_300_K_eV": 0.37}}, "structure": {"cell": {"a": 5.613, "b": 6.891, "c": 5.425}, "sites": [["Cd", "4a", 0.0789, 0.1236, 0], ["Ge", "4a", 0.0662, 0.6254, 0.0033], ["N", "4a", 0.0475, 0.5928, 0.3435], ["N", "4a", 0.1143, 0.1576, 0.4151]], "relaxed_in": "r²SCAN", "starting_structure": "a calculated one from the Materials Project"}, "ground_state": {"method": "r²SCAN", "program": "our DFT code", "energy_above_hull_meV_per_atom": 0, "magnetic_order": "none"}, "notes_on_the_results": {"notes": ["Charges from +3 to −1 were calculated, in a supercell of 64 atoms whose images lie 10.4 Å apart. There, at one mean-value k-point, away from Γ, VASP relaxed 18 defect structures with PBEsol, and then, with r²SCAN, the best at each charge that the defect held. A relaxation stops, often at its first step in the second functional, once it is predicted to gain under 4 meV more in the first or 8 meV in the second, and that gain is counted. One that runs out of steps may have up to 50 meV left. The size correction (after Kumagai and Oba) uses a static permittivity of 10.8 to 11.9 by axis. Of two sites it is on the one that is lowest at a charge of −1, by 0.12 eV in PBEsol. Its other charges were started only there, and on another site its levels may differ.", "Aligned by the mean electrostatic potential, HSE06's valence-band top lies 0.56 eV below r²SCAN's, and its conduction-band bottom 0.22 eV above r²SCAN's, whose gap is 1.48 eV with the supercell's settings. Unless it is said below, a deep level stays put while those edges move, so its depth changes by that edge's shift.", "The formation energies and levels are from single points in our DFT code with r²SCAN, at the same k-point, on the structures that VASP relaxed: the perfect cell's and the defect's at charges of +3, +2, +1, 0 and −1, and also as the trapped hole distorts it. The elements' energies are our DFT code's too, as the chemical potentials are. The structures, the spins, the orbitals that decide which states count and the relaxation that follows a capture are VASP's. So are r²SCAN's own gap and band edges above.", "At a charge of −1, it has 2 Ge at 1.88 Å and 2 Cd at 2.20 Å, where N had 2 Ge at 1.87 Å and 2 Cd at 2.27 Å. At a charge of 0, with one unpaired electron and 51% of the atoms' spin on one C, it has 2 Ge at 1.92 Å and 2 Cd at 2.27 to 2.29 Å, where N had 2 Ge at 1.87 Å and 2 Cd at 2.27 Å. At a charge of +3, it has 1 N at 1.19 Å and 1 Ge at 2.06 Å, where N had 2 Ge at 1.87 Å and 2 Cd at 2.27 Å (of which 2 Cd are now 2.80 to 3.32 Å away and 1 Ge is now 4.08 Å away), and lies 2.2 Å off the site, and one Ge atom has moved 0.7 Å off its site.", "By these energies the crystal can't form from N₂ at 1000 K and 1 bar (−1.03 eV for N), so the growth that needs the least of that gas is taken, whether or not it is the best.", "At a charge of −1 the defect can capture a hole from the valence-band top, which frees 1.47 eV. The atoms then move, by 1.7 amu^½ Å in mass-weighted distance, and give 0.36 eV to phonons, so the emission peaks at 1.11 eV. Of that relaxation, 0.15 eV is the correction for the cell's size, mostly for the ions' polarisation beyond it. The motion and its forces are only those within the cell. By the forces that set off that motion, the phonons' mean energy is 52 meV. That makes the band 0.32 eV wide at half its height in the cold, and 0.37 eV at 300 K. The classical barrier to capture and the Huang–Rhys factor are too sensitive to the small forces that were left on the initial structure to be given. Any error in HSE06's gap passes into these energies. Stiff modes rule the phonons' mean energy, so a Huang–Rhys factor made from it would be a lower bound. In our tests in GaN, this method's emission peaks were 0.15 to 0.9 eV too low.", "These numbers aren't settled, and are only for information. With the Fermi level at the valence-band top, the formation energy came out at 2.38 eV at a charge of +1.", "At a charge of +3 it has moved so far that it is really an interstitial beside a vacancy. Only the nearest neighbours are listed, so longer bonds may be left out.", "With two or more holes, this defect may have a lower structure than the search found, since the atoms around it can then bond or move in more ways than were tried. So the values that this is likeliest to change aren't given, and the others are for the structures that were found."]}, "run_times": {"this_property": ["Our DFT code, r²SCAN single point, 8 runs: from 8 s (16 atoms, 48 k-points) to 91 s (64 atoms, 1 k-point, spin-polarised, charged cell) on 4 vCPUs (Intel Xeon), summing to 6.9 min.", "Our DFT code, HSE06 single point with band energies (16 atoms, 90 k-points, bands at 1 k-point): 1.9 min on 16 vCPUs (AMD EPYC).", "Our DFT code, r²SCAN single point with band energies, 2 runs (16 atoms, 108 k-points): 14 s (bands at 4 k-points) and 28 s (bands at 14 k-points) on 4 vCPUs.", "Our DFT code, r²SCAN DFPT Γ-point phonons, permittivity and Born charges with their ground state (16 atoms, 120 k-points, further k-points of its own for the field's response): 9 s on one H100 GPU.", "pydefect, finite-size charge corrections, 27 runs: 1 to 4 s each on 4 vCPUs (AMD EPYC), summing to 57 s.", "Its runs, timed or not, include those on the perfect crystal, and any on an element, but not those behind its hull of competing phases."]}}